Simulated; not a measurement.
{"material": "Cu₃Au(111) on CaF₂(110) (fluorite structure)", "family": "metal films on oxides and halides", "design": {"metal": "Cu3Au(111)", "substrate": "CaF2(110)"}, "interface": "Cu₃Au(111) on CaF₂(110) (fluorite structure)", "metal_structure": "L1₂", "model": "A clean film on a clean face, at 0 K. It is strained to a common cell with at least six of its atoms to a layer, and never to a smaller one or a multiple of that, even where the two lattices match, so it usually meets the face at many different sites. The work of adhesion is the work to part them, or twice the metal's surface energy if that is less. The contact angle follows from it by the Young–Dupré equation.", "method": "r²SCAN+rVV10 with PAW at 450 eV, in the DFT code. The learned potential PET-MAD searched for the face's reconstruction and the film's placing, and DFT relaxed the lowest that it found, with the ceramic's lower half held and the film's outer layers rigid. There is no dipole correction. Each material's crystal and surface energy, and an insulator's band edges, were calculated once beforehand, and aren't among this design's timed runs.", "check_against_measurements": {"summary": "The work of adhesion was compared with published wetting, mostly read at second hand (Harding 1970, Ogino 1973, Li 1992, Gladkikh 2015, and others). Nearly all is of liquid drops, whose works were divided by 0.78, the median ratio of the liquids' measured tensions to the calculated surface energies. On 46 pairs, changes were 0.73 J/m² off, against 0.84 for predicting none, but changes of substrate alone were no better than predicting none, and Fe, Co and Ni on silica came out about 1 J/m² too low. So the least change is supported only for a change of metal. A single contact angle, fitted to all pairs, does better, at 0.60. Pairs that reacted in the laboratory were left out, though some are allowed here, such as Ti on MgO. The angle was not scored, and the height and the barrier are unchecked. Three pairs that were found later, on Y₂O₃ and BaTiO₃, were missed by 0.4 to 0.6 J/m², and leave those figures nearly as they are. Only 16 of the listed crystals were compared, so the rest are unchecked, as are films of Sb, Bi and compounds.", "properties": {"work of adhesion": {"bar": "missed, with an error in a change of 0.73 J/m² where at most 0.45 was allowed, and 73% of signs right where 80% were needed", "least_change_taken_as_resolved": "0.8 J/m²"}}, "failed": {"a work of adhesion's change between two substrates": "an error in a change of 0.68 J/m², against a bar of 0.45 and 0.60 for predicting no change"}}, "known_limit": "The work to part is the strained film's, while the metal's surface energy is the unstrained one. The contact angle, the cap on the work of adhesion and any interface energy therefore mix the two, and may be biased where the strain changes the film's area by over 5%, as it does in this cell. The size of that bias wasn't calculated.", "warnings": ["The film is perfectly ordered, and none of its elements is let gather at a face. Its contact angle is only formal."], "work_of_adhesion_J_per_m2": 0.48, "work_to_part_J_per_m2": 0.48, "work_to_part_before_sides_relax_J_per_m2": 0.57, "work_to_part_by_PET_MAD_J_per_m2": 0.36, "given_back_as_sides_relax_J_per_m2": {"film": 0.05, "ceramic": 0.05}, "contact_angle_degrees": 135, "metal_surface_energy_J_per_m2": 1.63, "ceramic_surface_energy_mean_of_both_faces_J_per_m2": 0.86, "first_layer_above_highest_ceramic_atom_angstrom": 2.37, "first_layer_to_nearest_ceramic_atom": {"Au–F": {"least_angstrom": 2.76, "mean_angstrom": 3.02, "film_atoms": 4, "film_atoms_near_the_least": 2, "near_means_within_angstrom": 0.35}, "Au–Ca": {"least_angstrom": 3.0, "mean_angstrom": 3.31, "film_atoms": 4, "film_atoms_near_the_least": 2, "near_means_within_angstrom": 0.35}, "Cu–F": {"least_angstrom": 2.29, "mean_angstrom": 2.9, "film_atoms": 12, "film_atoms_near_the_least": 5, "near_means_within_angstrom": 0.35}, "Cu–Ca": {"least_angstrom": 2.98, "mean_angstrom": 3.39, "film_atoms": 12, "film_atoms_near_the_least": 4, "near_means_within_angstrom": 0.35}}, "in_the_top_angstrom_of_a_cell_of_the_bare_face": "2 F and 1 Ca", "area_angstrom2": 103.7, "film_principal_strains": [0.0519, 0.0307], "angle_as_laid_between_film_shortest_in_plane_bond_and_face_shortest_repeat_degrees": 29.5, "k_mesh": [5, 2, 1], "electron_barrier_with_HSE06_edges_eV": 4.42, "ceramic_HSE06_gap_on_its_mesh_eV": 9.53, "barrier_range_over_the_middle_atoms_eV": 0.55, "barrier_definition": "The bulk's HSE06 conduction edge, lined up on the electrostatic potential at the slab's middle atoms, less the slab's r²SCAN+rVV10 Fermi level. The range is the span of those atoms' line-ups. That span is between single sites of a thin, relaxed slab, and isn't the mean's error. In 173 test designs the innermost atoms alone moved the mean by at most about 0.25 eV.", "bulk_HSE06_and_r2SCAN_edges_seconds_on_16_CPUs": 4, "crystals": ["Cu₃Au is indexed in Pm-3m, with a = 3.716 Å, as DFT relaxed it. It started from the Crystallography Open Database's entry 9013496, which PET-MAD relaxed first."], "structure_relaxed_by_PET_MAD": {"cell_angstrom": [[0.0, 5.416, 0.0], [-19.149, 0.0, 0.0], [0.0, 0.0, 27.64]], "elements": ["F", "F", "F", "F", "F", "F", "F", "F", "F", "F", "Ca", "Ca", "Ca", "Ca", "Ca", "F", "F", "F", "F", "F", "F", "F", "F", "F", "F", "Ca", "Ca", "Ca", "Ca", "Ca", "F", "F", "F", "F", "F", "F", "F", "F", "F", "F", "Ca", "Ca", "Ca", "Ca", "Ca", "F", "F", "F", "F", "F", "F", "F", "F", "F", "F", "Ca", "Ca", "Ca", "Ca", "Ca", "F", "F", "F", "F", "F", "F", "F", "F", "F", "F", "Ca", "Ca", "Ca", "Ca", "Ca", "Cu", "Cu", "Cu", "Cu", "Cu", "Cu", "Cu", "Cu", "Cu", "Cu", "Cu", "Cu", "Au", "Au", "Au", "Au", "Cu", "Cu", "Cu", "Cu", "Cu", "Cu", "Cu", "Cu", "Cu", "Cu", "Cu", "Cu", "Au", "Au", "Au", "Au", "Cu", "Cu", "Cu", "Cu", "Cu", "Cu", "Cu", "Cu", "Cu", "Cu", "Cu", "Cu", "Au", "Au", "Au", "Au", "Cu", "Cu", "Cu", "Cu", "Cu", "Cu", "Cu", "Cu", "Cu", "Cu", "Cu", "Cu", "Au", "Au", "Au", "Au"], "positions_angstrom": [[-13.404, 4.127, 5.501], [-9.575, 4.127, 5.501], [-5.745, 4.127, 5.501], [-1.915, 4.127, 5.501], [-17.234, 4.127, 5.501], [-13.404, 1.294, 5.5], [-9.575, 1.294, 5.5], [-5.745, 1.294, 5.5], [-1.915, 1.294, 5.5], [-17.234, 1.294, 5.5], [-15.319, 0.002, 5.657], [-11.49, 0.002, 5.657], [-7.66, 0.002, 5.657], [-3.83, 0.002, 5.657], [-0.0, 0.002, 5.657], [-15.319, 1.362, 7.443], [-11.49, 1.362, 7.443], [-7.66, 1.362, 7.443], [-3.83, 1.362, 7.443], [-0.0, 1.362, 7.443], [-15.319, 4.058, 7.443], [-11.49, 4.058, 7.443], [-7.66, 4.058, 7.443], [-3.83, 4.058, 7.443], [-0.0, 4.058, 7.443], [-13.404, 2.71, 7.361], [-9.574, 2.71, 7.361], [-5.745, 2.71, 7.361], [-1.915, 2.71, 7.361], [-17.234, 2.71, 7.361], [-13.404, 4.062, 9.341], [-9.574, 4.062, 9.341], [-5.745, 4.062, 9.341], [-1.915, 4.062, 9.341], [-17.234, 4.062, 9.341], [-13.404, 1.354, 9.341], [-9.574, 1.354, 9.341], [-5.745, 1.354, 9.341], [-1.915, 1.354, 9.341], [-17.234, 1.354, 9.341], [-15.319, 0.0, 9.342], [-11.489, 0.0, 9.342], [-7.66, 0.0, 9.342], [-3.83, 0.0, 9.342], [0.0, 0.0, 9.342], [-15.356, 1.403, 11.328], [-11.51, 1.389, 11.249], [-7.586, 1.327, 11.308], [-3.938, 1.307, 11.329], [0.075, 1.358, 11.282], [-15.243, 4.115, 11.341], [-11.547, 4.078, 11.298], [-7.68, 4.029, 11.235], [-3.755, 4.017, 11.291], [-0.056, 4.042, 11.279], [-13.406, 2.72, 11.274], [-9.573, 2.704, 11.291], [-5.749, 2.715, 11.225], [-1.91, 2.642, 11.289], [-17.235, 2.764, 11.302], [-13.366, 4.291, 13.551], [-9.62, 4.084, 13.197], [-5.75, 3.999, 13.106], [-1.818, 3.922, 13.497], [-17.21, 4.201, 13.141], [-13.38, 1.499, 13.307], [-9.523, 1.311, 13.164], [-5.789, 1.14, 13.626], [-1.945, 1.149, 13.047], [-17.331, 1.429, 13.5], [-15.329, 0.096, 13.161], [-11.451, 0.069, 13.061], [-7.689, -0.086, 13.08], [-3.843, -0.101, 13.131], [0.004, -0.017, 13.082], [-13.252, 7.309, 15.69], [-27.635, 4.683, 15.994], [-22.797, 7.478, 15.935], [-18.089, 4.523, 15.964], [-15.425, 6.056, 16.046], [-29.819, 3.433, 15.878], [-25.053, 6.257, 15.748], [-20.439, 3.493, 15.628], [-13.238, 4.689, 15.719], [-27.591, 7.576, 15.895], [-22.828, 4.948, 16.059], [-17.923, 7.373, 15.636], [-15.603, 3.348, 15.816], [-29.932, 6.153, 15.901], [-25.164, 3.539, 15.809], [-20.387, 6.202, 15.831], [-14.753, 4.692, 17.953], [-29.11, 7.503, 17.954], [-24.377, 4.792, 17.952], [-19.444, 7.656, 17.748], [-17.107, 3.393, 17.943], [-12.471, 6.074, 17.846], [-26.682, 3.422, 17.939], [-21.883, 6.192, 17.982], [-14.743, 7.494, 17.934], [-29.167, 4.802, 17.983], [-24.343, 7.526, 17.91], [-19.583, 4.843, 17.918], [-17.195, 6.126, 17.894], [-12.375, 3.368, 17.837], [-26.698, 6.154, 17.885], [-21.885, 3.449, 17.911], [-16.331, 7.497, 19.995], [-30.693, 4.789, 19.995], [-25.906, 7.497, 19.995], [-21.118, 4.789, 19.995], [-13.938, 3.435, 19.995], [-28.299, 6.143, 19.995], [-23.512, 3.435, 19.995], [-18.725, 6.143, 19.995], [-16.331, 4.789, 19.995], [-30.693, 7.497, 19.995], [-25.906, 4.789, 19.995], [-21.118, 7.497, 19.995], [-13.938, 6.143, 19.995], [-28.299, 3.435, 19.995], [-23.512, 6.143, 19.995], [-18.725, 3.435, 19.995], [-13.14, 7.497, 22.14], [-27.502, 4.789, 22.14], [-22.714, 7.497, 22.14], [-17.927, 4.789, 22.14], [-15.533, 6.143, 22.14], [-29.895, 3.435, 22.14], [-25.108, 6.143, 22.14], [-20.321, 3.435, 22.14], [-13.14, 4.789, 22.14], [-27.502, 7.497, 22.14], [-22.714, 4.789, 22.14], [-17.927, 7.497, 22.14], [-15.533, 3.435, 22.14], [-29.895, 6.143, 22.14], [-25.108, 3.435, 22.14], [-20.321, 6.143, 22.14]]}, "structure_relaxed_by_DFT": {"cell_angstrom": [[0.0, 5.416, 0.0], [-19.149, 0.0, 0.0], [0.0, 0.0, 27.64]], "elements": ["F", "F", "F", "F", "F", "F", "F", "F", "F", "F", "Ca", "Ca", "Ca", "Ca", "Ca", "F", "F", "F", "F", "F", "F", "F", "F", "F", "F", "Ca", "Ca", "Ca", "Ca", "Ca", "F", "F", "F", "F", "F", "F", "F", "F", "F", "F", "Ca", "Ca", "Ca", "Ca", "Ca", "F", "F", "F", "F", "F", "F", "F", "F", "F", "F", "Ca", "Ca", "Ca", "Ca", "Ca", "F", "F", "F", "F", "F", "F", "F", "F", "F", "F", "Ca", "Ca", "Ca", "Ca", "Ca", "Cu", "Cu", "Cu", "Cu", "Cu", "Cu", "Cu", "Cu", "Cu", "Cu", "Cu", "Cu", "Au", "Au", "Au", "Au", "Cu", "Cu", "Cu", "Cu", "Cu", "Cu", "Cu", "Cu", "Cu", "Cu", "Cu", "Cu", "Au", "Au", "Au", "Au", "Cu", "Cu", "Cu", "Cu", "Cu", "Cu", "Cu", "Cu", "Cu", "Cu", "Cu", "Cu", "Au", "Au", "Au", "Au", "Cu", "Cu", "Cu", "Cu", "Cu", "Cu", "Cu", "Cu", "Cu", "Cu", "Cu", "Cu", "Au", "Au", "Au", "Au"], "positions_angstrom": [[-13.404, 4.127, 5.501], [-9.575, 4.127, 5.501], [-5.745, 4.127, 5.501], [-1.915, 4.127, 5.501], [-17.234, 4.127, 5.501], [-13.404, 1.294, 5.5], [-9.575, 1.294, 5.5], [-5.745, 1.294, 5.5], [-1.915, 1.294, 5.5], [-17.234, 1.294, 5.5], [-15.319, 0.002, 5.657], [-11.49, 0.002, 5.657], [-7.66, 0.002, 5.657], [-3.83, 0.002, 5.657], [-0.0, 0.002, 5.657], [-15.319, 1.362, 7.443], [-11.49, 1.362, 7.443], [-7.66, 1.362, 7.443], [-3.83, 1.362, 7.443], [-0.0, 1.362, 7.443], [-15.319, 4.058, 7.443], [-11.49, 4.058, 7.443], [-7.66, 4.058, 7.443], [-3.83, 4.058, 7.443], [-0.0, 4.058, 7.443], [-13.404, 2.71, 7.361], [-9.574, 2.71, 7.361], [-5.745, 2.71, 7.361], [-1.915, 2.71, 7.361], [-17.234, 2.71, 7.361], [-13.404, 4.062, 9.341], [-9.574, 4.062, 9.341], [-5.745, 4.062, 9.341], [-1.915, 4.062, 9.341], [-17.234, 4.062, 9.341], [-13.404, 1.354, 9.341], [-9.574, 1.354, 9.341], [-5.745, 1.354, 9.341], [-1.915, 1.354, 9.341], [-17.234, 1.354, 9.341], [-15.319, 0.0, 9.342], [-11.489, 0.0, 9.342], [-7.66, 0.0, 9.342], [-3.83, 0.0, 9.342], [0.0, 0.0, 9.342], [-15.335, 1.39, 11.273], [-11.506, 1.386, 11.224], [-7.597, 1.324, 11.261], [-3.913, 1.313, 11.283], [0.048, 1.358, 11.236], [-15.27, 4.094, 11.274], [-11.517, 4.072, 11.243], [-7.669, 4.024, 11.209], [-3.791, 4.019, 11.238], [-0.037, 4.045, 11.233], [-13.403, 2.742, 11.329], [-9.573, 2.7, 11.289], [-5.746, 2.688, 11.271], [-1.912, 2.679, 11.312], [-17.234, 2.729, 11.314], [-13.367, 4.195, 13.347], [-9.602, 4.087, 13.135], [-5.749, 4.041, 13.076], [-1.89, 3.972, 13.319], [-17.225, 4.188, 13.083], [-13.385, 1.398, 13.222], [-9.524, 1.29, 13.095], [-5.783, 1.194, 13.476], [-1.937, 1.182, 13.02], [-17.284, 1.382, 13.336], [-15.328, 0.054, 13.087], [-11.458, 0.039, 13.026], [-7.683, -0.071, 13.045], [-3.818, -0.088, 13.076], [-0.002, -0.016, 13.035], [-13.261, 7.338, 15.739], [-27.648, 4.686, 15.973], [-22.781, 7.452, 15.915], [-18.04, 4.64, 15.918], [-15.443, 6.093, 16.003], [-29.828, 3.43, 15.876], [-25.029, 6.26, 15.733], [-20.3, 3.456, 15.739], [-13.253, 4.734, 15.735], [-27.604, 7.58, 15.879], [-22.832, 4.94, 16.025], [-18.004, 7.51, 15.746], [-15.598, 3.386, 15.803], [-29.962, 6.141, 15.875], [-25.174, 3.538, 15.773], [-20.374, 6.165, 15.817], [-14.755, 4.717, 17.911], [-29.113, 7.496, 17.915], [-24.382, 4.791, 17.911], [-19.519, 7.543, 17.847], [-17.145, 3.397, 17.894], [-12.453, 6.089, 17.847], [-26.682, 3.426, 17.904], [-21.881, 6.176, 17.946], [-14.757, 7.507, 17.907], [-29.163, 4.8, 17.944], [-24.348, 7.527, 17.871], [-19.573, 4.795, 17.887], [-17.18, 6.132, 17.872], [-12.38, 3.38, 17.825], [-26.699, 6.156, 17.848], [-21.915, 3.445, 17.877], [-16.334, 7.494, 19.938], [-30.696, 4.786, 19.938], [-25.909, 7.494, 19.938], [-21.122, 4.786, 19.938], [-13.941, 3.432, 19.938], [-28.302, 6.14, 19.938], [-23.515, 3.432, 19.938], [-18.728, 6.14, 19.938], [-16.334, 4.786, 19.938], [-30.696, 7.494, 19.938], [-25.909, 4.786, 19.938], [-21.122, 7.494, 19.938], [-13.941, 6.14, 19.938], [-28.302, 3.432, 19.938], [-23.515, 6.14, 19.938], [-18.728, 3.432, 19.938], [-13.143, 7.494, 22.084], [-27.505, 4.786, 22.084], [-22.717, 7.494, 22.084], [-17.93, 4.786, 22.084], [-15.536, 6.14, 22.084], [-29.898, 3.432, 22.084], [-25.111, 6.14, 22.084], [-20.324, 3.432, 22.084], [-13.143, 4.786, 22.084], [-27.505, 7.494, 22.084], [-22.717, 4.786, 22.084], [-17.93, 7.494, 22.084], [-15.536, 3.432, 22.084], [-29.898, 6.14, 22.084], [-25.111, 3.432, 22.084], [-20.324, 6.14, 22.084]]}, "notes_on_the_results": {"warnings": ["The ceramic's top, from which the height is taken, is at its highest F, and 0.30 Å above the bare face's. Of the atoms in its outer 1 Å, 4 of 10 F have risen by 0.14 to 0.30 Å and 2 of 10 F have sunk by 0.10 to 0.16 Å. The rest have kept their heights within 0.1 Å."]}, "run_times": ["search of a film's placings with PET-MAD (139 atoms): 120 s on 16 vCPUs (AMD EPYC).", "r²SCAN+rVV10 relaxation of a slab, 5 runs (64 to 139 atoms): 38 to 700 s each on 16 vCPUs (AMD EPYC, Intel Xeon).", "r²SCAN+rVV10 levels of a slab (139 atoms): 278 s on 16 vCPUs (AMD EPYC)."]}